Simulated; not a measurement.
{"formula": "Na2TeO3", "space_group": "P2_1/c", "property": "electronic permittivity and Born charges", "method": {"name": "HSE06 perturbation theory, with the ions held, on the structure from r²SCAN", "program": "dft", "known_error": "In our tests of HSE06 on 19 crystals without moments, the electronic permittivity was typically 2% from the measured one, and at worst 35% too low."}, "notes": ["The indices and the reflectance, at normal incidence, hold well below the gap and above the vibrations, and the polarisability is by Clausius and Mossotti's relation. A single permittivity is a mean over directions, and the single index and the reflectance follow from the mean electronic permittivity. The principal indices are listed lowest first, and the birefringence is their spread.", "Tensors have x along a and y in the plane of a and b, and a Born tensor is that of the atom at its site's listed position, with a row for each direction of the field. An element's sites are numbered in the structure's order.", "The structure's stability wasn't tested in HSE06.", "The values leave out spin–orbit coupling.", "The remaining notes are on the crystal's structure and ground state.", "The gap in r²SCAN is typically 20 to 30% too narrow, by our tests."], "caution": "Some of these results are doubtful; see the notes after them.", "structure": {"cell": {"a": 4.937, "b": 10.231, "c": 6.84, "beta": 91.95}, "sites": [["Na", "4e", 0.2435, 0.2468, 0.4051], ["Na", "4e", 0.2549, 0.5866, 0.8589], ["Te", "4e", 0.2387, 0.5825, 0.3327], ["O", "4e", 0.14, 0.0954, 0.1501], ["O", "4e", 0.2511, 0.0631, 0.6645], ["O", "4e", 0.2719, 0.7164, 0.145]], "relaxed_in": "r²SCAN", "starting_structure": "a measured one from the Crystallography Open Database"}, "values": {"electronic_permittivity": 3.18, "refractive_index": 1.78, "principal_refractive_indices": [1.718, 1.797, 1.832], "birefringence": 0.114, "reflectance_below_the_gap": 0.079, "electronic_polarisability_Å3_per_formula_unit": 8.67, "electronic_permittivity_tensor": [[3.2, 0, -0.2], [0, 3.23, 0], [-0.2, 0, 3.11]], "born_charges_e": [{"site": "Na1", "mean": 1.16, "tensor": [[1.13, 0.02, 0.01], [0.02, 1.28, -0.04], [0.02, 0.04, 1.05]]}, {"site": "Na2", "mean": 1.06, "tensor": [[1.04, 0.02, 0], [0.01, 0.98, -0.03], [-0.01, 0.07, 1.17]]}, {"site": "Te", "mean": 3.02, "tensor": [[2.95, 0.1, -0.58], [0.31, 3.19, -0.06], [-0.61, -0.13, 2.91]]}, {"site": "O1", "mean": -1.84, "tensor": [[-2.8, 0.05, 0.03], [0.17, -1.29, -0.26], [0.62, -0.26, -1.42]]}, {"site": "O2", "mean": -1.61, "tensor": [[-1.16, -0.27, 0.22], [0.06, -1.98, 0.79], [-0.06, 0.51, -1.69]]}, {"site": "O3", "mean": -1.79, "tensor": [[-1.16, -0.34, 0.33], [-0.08, -2.18, 1.07], [0.04, 0.82, -2.02]]}]}, "ground_state": {"method": "r²SCAN", "program": "dft", "energy_above_hull_meV_per_atom": 0, "magnetic_order": "none"}, "notes_on_the_results": {"notes": ["Those differ slightly, which adds to the error of any difference between the runs, and can by itself fail a check.", "The field's k-mesh was a little too coarse. So HSE06's response is corrected by two thirds of the change that r²SCAN shows from that mesh to a converged one, since HSE06's electronic permittivity changed by about that share in our tests. Uncorrected, the mean electronic permittivity is 3.15.", "The remaining notes are on the crystal's structure and ground state.", "Learned potentials relaxed some other structures of this formula and put them higher, and DFT didn't calculate them, so one may still be lower."]}, "run_times": {"this_property": ["HSE06 single point (24 atoms, 8 k-points): 23 s on 16 vCPUs (Intel Xeon).", "HSE06 DFPT permittivity and Born charges with their ground state (24 atoms, 8 k-points): 11 min on 16 vCPUs (Intel Xeon).", "r²SCAN DFPT permittivity and Born charges with their ground state (24 atoms, 8 k-points): 67 s on 16 vCPUs (Intel Xeon).", "r²SCAN DFPT permittivity and Born charges with their ground state (24 atoms, 36 k-points, further k-points of its own for the field's response): 36 s on 16 vCPUs (AMD EPYC).", "Together these used 3.4 vCPU-hours."]}}